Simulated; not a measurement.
{"formula": "CuTe2I", "space_group": "P2_1/c", "property": "effective masses", "method": {"name": "r²SCAN+rVV10 without spin–orbit coupling or phonons, as the bare bands' conductivity masses, averaged over each edge's carriers at 300 K", "program": "The DFT code and BoltzTraP2 26.3.1", "known_error": "In our tests against HSE06 with spin–orbit coupling, r²SCAN's mean masses were 8% off for the electrons of 12 semiconductors and 13% off for the holes of nine, which were mostly too light."}, "notes": ["The layers lie in the ab plane.", "A carrier's mass is the harmonic mean over directions.", "The distance to the next band is the least at one k-point, among the states within 0.1 eV of the edge.", "Spin–orbit coupling on its heavy atoms can change the masses markedly.", "Coordinates of k are in the reciprocal axes of the conventional cell.", "The remaining notes are on the crystal's structure and ground state.", "r²SCAN+rVV10 puts Cu's and Ag's filled d levels too high, so such a compound's gap is typically 0.6 to 1.1 eV too narrow, and can close."], "caution": "The crystal's structure or ground state is in some doubt; see the notes after the results.", "values": {"electron_mass_mₑ": 1.0, "electron_masses_by_direction_mₑ": {"at 20° from the normal to the ab plane": 0.72, "along b": 0.78, "at 20° from a": 3.5}, "electron_mass_within_layers_mₑ": 1.2, "electron_density_of_states_mass_mₑ": 1.5, "effective_density_of_conduction_states_at_300_K_per_cm3": 4.5e+19, "conduction_bottom_at": "Γ", "distance_to_the_next_conduction_band_eV": 0.0, "hole_mass_mₑ": 1.5, "hole_masses_by_direction_mₑ": {"along b": 1.1, "at 15° from [101]": 1.6, "at 9° from [10−1]": 2.1}, "hole_mass_within_layers_mₑ": 1.4, "hole_density_of_states_mass_mₑ": 5.3, "effective_density_of_valence_states_at_300_K_per_cm3": 3.1e+20, "valence_top_at": "near k = (0.32, 0.4, −0.6)", "distance_to_the_next_valence_band_eV": 0.0}, "structure": {"cell": {"a": 8.658, "b": 5.013, "c": 12.852, "beta": 115.95}, "sites": [["Cu", "4e", 0.1909, 0.1422, 0.2507], ["Te", "4e", 0.2819, 0.0076, 0.646], ["Te", "4e", 0.42, 0.7063, 0.854], ["I", "4e", 0.0936, 0.1054, 0.8896]], "relaxed_in": "r²SCAN+rVV10", "starting_structure": "a measured one from the Crystallography Open Database"}, "ground_state": {"method": "r²SCAN+rVV10", "program": "dft", "energy_above_hull_meV_per_atom": 0, "magnetic_order": "none"}, "notes_on_the_results": {"notes": ["The remaining notes are on the crystal's structure and ground state.", "Learned potentials relaxed some other structures of this formula and put them higher, and DFT didn't calculate them, so one may still be lower."]}, "run_times": {"this_property": ["r²SCAN+rVV10 single point with band energies, 7 runs (16 atoms, 48 k-points): from 8 s (bands at 1 k-point) to 55 s (bands at 320 k-points) on 16 vCPUs (AMD EPYC), summing to 4.2 min.", "BoltzTraP2, band interpolation and Boltzmann transport (16 atoms, 10 bands, 741 irreducible k-points): 17 s on 4 vCPUs (AMD EPYC).", "Together these used 68 vCPU-minutes."]}}